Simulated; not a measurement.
{"formula": "BaMg2Sn2", "space_group": "P4/nmm", "property": "relaxed structure and formation energy", "method": {"name": "r²SCAN", "program": "dft", "known_error": "On alloys and other crystals with few anions or none in our tests, it missed measured formation enthalpies by 0.05 eV per atom and volumes by 1.5% on average. Its competing phases and elements may have used one too. Put on one zero, their energies agreed within 0.13 meV per atom in nine of ten, but about one magnetic run in fifty ended in another state."}, "notes": ["A learned potential took the relaxation's first steps, and DFT finished it. No distortion of lower symmetry was looked for, except any that an order of spins or orbitals brings, so the crystal may be unstable against one.", "The values with spin–orbit coupling rest on a further run, with no atom moved. All the others leave it out.", "The hull is built from a list of measured and predicted phases of these elements, in the same method. Most of those were relaxed by a learned potential and then loosely by DFT, which in a few left the potential's cell as it was.", "The states at the Fermi level are averaged over about 0.1 eV.", "A label such as Ba1 counts that element's sites, in the structure's order.", "The formation energy is relative to bcc Ba, hcp Mg and grey Sn.", "The relaxed crystal is itself among the listed phases, one from the Materials Project.", "r²SCAN puts grey tin, the reference for Sn, about 0.1 eV per atom too far below white tin, the metal (against the real difference in Mehl et al., arXiv:2010.07168). So a metal's formation energy can be about 0.1 eV too high for each Sn atom, as our fit to measured intermetallics also finds, with a wide scatter. That changes its energy above the hull only where elemental Sn is a competing phase."], "values": {"formation_energy_eV_per_atom": -0.579, "energy_above_hull_meV_per_atom": 0, "cohesive_energy_eV_per_atom": 2.97, "band_gap_eV": 0.0, "states_at_fermi_level_per_eV_per_atom": 0.17, "unenhanced_sommerfeld_coefficient_mJ_per_K2_per_mol_of_atoms": 0.4, "density_g_per_cm3": 4.78, "volume_Å3_per_atom": 29.41, "magnetic_order": "none", "formation_energy_with_spin_orbit_eV_per_atom": -0.581, "band_gap_with_spin_orbit_eV": 0.0, "states_at_fermi_level_with_spin_orbit_per_eV_per_atom": 0.17, "dimensions_of_bonding": 3, "is_polar": false, "nearest_neighbours_Å": {"Mg–Sn": 2.83, "Sn–Sn": 2.89, "Ba–Mg": 3.72, "Ba–Sn": 3.74}, "neighbours": {"Ba1": "8 Sn (4 at 3.74 and 4 at 3.80 Å) and 8 Mg (4 at 3.88 and 4 at 3.98 Å)", "Ba2": "8 Mg (4 at 3.72 and 4 at 3.96 Å) and 8 Sn (4 at 3.79 and 4 at 3.82 Å)", "Mg1 and Mg3": "4 Sn at 2.93 to 2.95 Å, 4 Mg at 3.48 Å and 4 Ba at 3.88 to 3.98 Å", "Mg2": "5 Sn (1 at 2.83 and 4 at 2.93 Å) and 4 Ba at 3.72 Å", "Sn1": "4 Mg at 2.93 Å, 4 Sn at 3.48 Å and 4 Ba at 3.82 Å [distorted cuboctahedron]", "Sn2": "5 Mg (1 at 2.83 and 4 at 2.94 Å) and 4 Ba at 3.79 Å", "Sn3 and Sn4": "1 Sn at 2.89 Å, 4 Mg at 2.93 to 2.95 Å and 4 Ba at 3.74 to 3.80 Å"}, "lowest_mixture_of_other_formulas": [{"formula": "Ba2Mg3Sn4", "space_group": "C2/m", "share_of_atoms": 0.45, "formation_energy_eV_per_atom": -0.583, "structure_is_by_analogy": true}, {"formula": "BaMg4Sn3", "space_group": "P4/mmm", "share_of_atoms": 0.4, "formation_energy_eV_per_atom": -0.464, "structure_is_by_analogy": true}, {"formula": "BaMgSn", "space_group": "P4/nmm", "share_of_atoms": 0.15, "formation_energy_eV_per_atom": -0.699}], "energy_above_that_mixture_meV_per_atom": -26}, "structure": {"origin_choice": 2, "cell": {"a": 4.918, "c": 24.321}, "sites": [["Ba", "2c", 0.25, 0.25, 0.1287], ["Ba", "2c", 0.25, 0.25, 0.6205], ["Mg", "2a", 0.75, 0.25, 0], ["Mg", "2c", 0.25, 0.25, 0.4342], ["Mg", "4f", 0.75, 0.25, 0.2519], ["Sn", "2b", 0.75, 0.25, 0.5], ["Sn", "2c", 0.25, 0.25, 0.3179], ["Sn", "2c", 0.25, 0.25, 0.8151], ["Sn", "2c", 0.25, 0.25, 0.9341]], "relaxed_in": "r²SCAN", "before_relaxation": {"source": "a calculated one from the Materials Project", "space_group": "P4/nmm", "origin_choice": 2, "cell": {"a": 4.922, "c": 24.332}, "sites": [["Ba", "2c", 0.25, 0.25, 0.1285], ["Ba", "2c", 0.25, 0.25, 0.621], ["Mg", "2a", 0.75, 0.25, 0], ["Mg", "2c", 0.25, 0.25, 0.4344], ["Mg", "4f", 0.75, 0.25, 0.2517], ["Sn", "2b", 0.75, 0.25, 0.5], ["Sn", "2c", 0.25, 0.25, 0.3178], ["Sn", "2c", 0.25, 0.25, 0.8151], ["Sn", "2c", 0.25, 0.25, 0.9342]]}}, "notes_on_the_results": {"notes": ["Another structure of this formula, one built by analogy with a form of BaMg₂Ge₂, in space group I4/mmm, is level with the crystal, and has nearly the same volume.", "No moments survive from a start with parallel spins.", "It has no gap, as the valence and conduction bands overlap, by at least 0.63 eV.", "With spin–orbit coupling it has no gap, as the valence and conduction bands overlap by at least 0.62 eV. Without it there is none, as they overlap by at least 0.63 eV. The two overlaps come from different k-points, so a change in them needn't all be the coupling's."]}, "run_times": {"relaxation_and_ground_state": ["r²SCAN single point, 3 runs (20 atoms): from 16 s (50 k-points, light settings) to 26 s (50 k-points, spin-polarised, light settings) on 4 vCPUs (AMD EPYC), summing to 67 s.", "r²SCAN single point (20 atoms, 144 k-points): 11 s on 16 vCPUs (AMD EPYC).", "r²SCAN relaxation (20 atoms, 64 k-points, 5 steps): 18 s on 16 vCPUs (AMD EPYC).", "r²SCAN single point with band energies, 4 runs (20 atoms, 72 k-points): from 14 s (bands at 30 k-points) to 44 s (bands at 164 k-points) on 16 vCPUs (AMD EPYC), summing to 95 s.", "r²SCAN single point with density of states (20 atoms, 36 k-points, 288-point k-mesh for the density of states): 13 s on 16 vCPUs (AMD EPYC).", "r²SCAN+SOC single point with density of states (20 atoms, 36 k-points, 288-point k-mesh for the density of states): 49 s on 16 vCPUs (AMD EPYC).", "r²SCAN+SOC single point with band energies (20 atoms, 36 k-points, bands at 12 k-points): 24 s on 16 vCPUs (AMD EPYC).", "Together these used 60 vCPU-minutes."]}}